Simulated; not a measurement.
{"film": "amorphous Al₃O₃N", "guest": "Ga", "charge": "+1", "method": "Plane-wave PAW DFT in our DFT code, at Γ, in fixed periodic cells with one added atom of the guest. Many starts were proposed by a learned potential, and r²SCAN found every structure here, with a cutoff of 330 eV, coarse grids and a held total spin. Energies are single points at those structures, with a free spin and the program's search for lower electronic states, in r²SCAN, r²SCAN+rVV10 and PBEsol at 570 eV, and in HSE06 and DD-PBE0 at 510 eV. (The cutoffs are smooth, and the program's warnings quote their upper ends, 10% higher.) Another method may prefer another site, spin or path than r²SCAN's. DD-PBE0 is PBE0 with 1/ε∞ of exact exchange, here 0.31. A full shell with a wide gap was tested for a magnetic state only in r²SCAN. There is no spin–orbit coupling, and no thermal or zero-point term. A cell's highest filled and lowest empty Kohn–Sham levels are given where they lie at the guest, shifted for its images, which can put them outside the gap.", "cells": "The film is modelled by 6 periodic cells, with no surface, which were chosen from 12 for a low energy and a wide gap. First the learned potential PET-MAD-S 1.6 quenched them from the melt at a median rate of about 60 K/ps, with springs to keep hot anions from pairing. r²SCAN, in an earlier build of our DFT code, then aged each by keeping whichever of over 100 local disturbances lowered it, and r²SCAN+rVV10 relaxed it to zero stress. This record uses 2 of them.", "check_against_measurements": "This film and charge haven't been checked. In the method's main check, which it missed, singly charged ions' barriers in SiO₂ and As₂Se₃ were about a quarter too low. Six looser comparisons were from 56% too low to 31% too high, and four disputed or doubtful measurements were missed by factors of 2 to 9.", "known_errors": "Cells' barriers scatter by a median 21% of their mean. A missed chain leaves a barrier too high, and a missed site too low. Searched twice as hard from another seed, 11 barriers under 2.8 eV moved by a mean of 7% (37% at worst). Higher ones are usually too high: 11 moved by a mean of 12% (39% at worst), mostly downwards. The RPA, at r²SCAN's structures, differed from 113 full shells' barriers by a mean of 4%, and VASP's r²SCAN from 14 barriers by 1%. In cells four times as large, 9 barriers at charge +1 moved by a mean of 1.4%, and 3 other saddles weren't found again. Real films have rarer and deeper traps, and other defects, than a few small cells do.", "film_alone": {"atoms_in_a_cell": {"Al": 48, "N": 16, "O": 48}, "density_g_per_cm3": 3.19, "r²SCAN_permittivity_at_Γ_as_a_median_of_three_cells": {"static": 8.93, "optical": 3.19}, "gap_at_Γ_eV": {"r²SCAN": 3.8, "r²SCAN+rVV10": 3.74, "PBEsol": 3.14, "HSE06": 4.7, "DD-PBE0": 5.99}}, "definitions": "A cell's barrier is the highest top on the lowest chain of hops found that takes the guest from its lowest site to a site at least 10 Å away, and counts from the lowest site. The search, in r²SCAN, pulled the guest from the low sites in many directions, ran elastic bands between some of them, converged the saddles that mattered, and relaxed to both sides of each. The other methods were run only at the first site and r²SCAN's one or two highest tops, so they can miss their own highest. It's that atom's own barrier, with no field and no other defect. The charge is the whole cell's, and the barrier has no correction for its images. The film's strain energy is that of its atoms as they stand, with the guest taken away, over the untouched film. Its lasting change compares the last site with the first, each emptied and relaxed. Two of the film's atoms count as bonded up to 0.33 Å over their covalent radii's sum, unless both are Si, Ge, B or P and they share two or more N, O or C neighbours. A bond is listed as broken or made only if their distance also changes by over 0.5 Å, and a metal's contacts with metals, Si or Ge aren't listed.", "this_charge's_mean_energy_over_the_stablest_at_mid-gap_eV": {"r²SCAN": 0.0, "HSE06": 0.0}, "mean_barrier_eV": {"r²SCAN+rVV10": 3.01, "PBEsol": 2.77, "HSE06": 2.88, "DD-PBE0": 2.88}, "methods_spread_percent_of_r²SCAN's": 8, "methods_agree_on_the_cells'_order": true, "rates": {"about": "log₁₀ of the rate a second of such a move, from each method's mean barrier, with an assumed prefactor of 10¹³ a second, no field, and the film and the charge unchanged. An error of 0.2 eV is 1.5 powers of ten at 400 °C.", "100 °C": {"r²SCAN": -27.2, "r²SCAN+rVV10": -27.7, "PBEsol": -24.4, "HSE06": -25.9, "DD-PBE0": -25.9, "r²SCAN's_slowest_and_fastest_cells": [-34.8, -19.6]}, "400 °C": {"r²SCAN": -9.3, "r²SCAN+rVV10": -9.5, "PBEsol": -7.7, "HSE06": -8.6, "DD-PBE0": -8.6, "r²SCAN's_slowest_and_fastest_cells": [-13.5, -5.1]}}, "by_cell": {"cell 1": {"search": "4 paths that a learned potential proposed, 265 pulls and 7 bands met 93 sites and 35 converged saddles, in 8,353 force calls, of which the last 4,631 gained little or nothing.", "barrier_eV": {"r²SCAN+rVV10": 3.6, "PBEsol": 3.39, "HSE06": 3.4, "DD-PBE0": 3.38}, "r²SCAN": {"lowest_site": {"film's_bonds_changed": {"broken": {"Al–N": 2, "Al–O": 1}, "made": {"Al–N": 1, "Al–O": 2}}, "neighbours_Å": "N 1.94, O 2.11, O 2.23, Al 2.67", "guest's_Bader_charge_e": 0.69, "cell's_moment_μB": 0, "highest_filled_level": {"over_the_film's_valence_edge_eV": 0.02, "share_on_the_guest": 0.33}, "film's_strain_energy_eV": 4.0, "atoms_within_3.6_Å_of_the_guest_xyz": "N -0.14 1.78 0.75; O -1.56 -0.44 -1.36; O -1.20 -1.04 1.56; Al 2.26 -0.46 -1.33; Al -0.41 -0.65 -2.71; O 1.17 0.12 -2.68; O 1.47 0.48 2.53; O 1.02 -2.08 1.90; Al -0.54 -2.70 1.27; O 2.50 1.44 -0.97; Al 0.13 -0.74 2.95; Al 1.29 2.10 1.86; Al -0.02 3.25 -0.35; Al -1.40 2.03 2.15; O -0.39 -3.34 -0.40; O -2.83 1.17 1.49; Al -3.05 -0.62 1.70"}, "highest_top": {"distance_from_the_lowest_site_Å": 8.7, "film's_bonds_changed_since_then": {"broken": {"Al–N": 3, "Al–O": 3}, "made": {"Al–N": 2, "Al–O": 1}}, "neighbours_Å": "N 1.90, N 2.10, Al 2.33, O 2.43, Al 2.61", "guest's_Bader_charge_e": 0.5, "cell's_moment_μB": 0, "highest_filled_level": {"over_the_film's_valence_edge_eV": 1.03, "share_on_the_guest": 0.27}, "film's_strain_energy_eV": 3.99, "atoms_within_3.6_Å_of_the_guest_xyz": "N -1.70 0.51 -0.67; N 1.23 1.71 -0.08; Al 1.99 -0.40 1.13; O -0.46 -2.35 0.40; Al 0.86 -2.36 -0.70; Al -0.54 2.56 -0.18; Al -1.66 -1.17 -1.77; N 0.10 -1.57 -2.27; O 2.31 -1.85 0.11; N 1.32 0.44 2.63; Al 1.25 2.08 1.73; O -0.13 1.25 -2.90; O -0.33 2.82 1.54; Al -2.97 1.39 0.42; Al 0.75 -0.20 -3.36; Al -2.13 1.28 -2.41"}, "hops": [{"top_eV": 0.46, "neighbours_at_the_top_Å": "N 1.94, O 2.04, O 2.16, Al 2.71", "next_site_eV": 0.14, "neighbours_there_Å": "N 1.95, O 2.02, O 2.18, Al 2.74", "guest_moves_Å": 0.1, "film's_largest_move_Å": 1.1, "lesser_sites_passed": 1}, {"top_eV": 1.43, "neighbours_at_the_top_Å": "N 1.97, O 2.00, O 2.34, Al 2.90", "next_site_eV": 1.09, "neighbours_there_Å": "O 1.91, N 2.00, O 2.17, Al 2.43", "guest_moves_Å": 0.4, "film's_largest_move_Å": 1.5}, {"top_eV": 3.03, "neighbours_at_the_top_Å": "O 2.07, O 2.11, N 2.26", "next_site_eV": 1.28, "neighbours_there_Å": "O 1.91, O 2.02, O 2.05, Al 2.38", "guest_moves_Å": 2.8, "film's_largest_move_Å": 0.8, "lesser_sites_passed": 2}, {"top_eV": 3.19, "neighbours_at_the_top_Å": "O 1.90, N 2.15, Al 2.64", "next_site_eV": 1.83, "neighbours_there_Å": "O 1.96, N 1.98, Al 2.64, Al 2.89", "guest_moves_Å": 3.9, "film's_largest_move_Å": 1.9, "lesser_sites_passed": 5}, {"top_eV": 2.47, "neighbours_at_the_top_Å": "O 1.92, N 2.00, N 2.44, Al 2.57, Al 2.82, Al 2.94", "next_site_eV": 2.09, "neighbours_there_Å": "N 1.95, O 1.96, N 2.44, Al 2.55, Al 2.71", "guest_moves_Å": 0.7, "film's_largest_move_Å": 1.5, "lesser_sites_passed": 1}, {"neighbours_at_the_top_Å": "N 1.90, N 2.10, Al 2.33, O 2.43, Al 2.61", "next_site_eV": 1.21, "neighbours_there_Å": "O 2.02, O 2.26, N 2.48", "guest_moves_Å": 3.9, "film's_largest_move_Å": 1.7, "lesser_sites_passed": 2}], "film's_bonds_changed_at_the_end": {"broken": {"Al–N": 1, "Al–O": 2}, "made": {"Al–N": 2}}, "lasting_change_in_the_film_eV": -1.67}}, "cell 2": {"search": "7 paths that a learned potential proposed, 326 pulls and 20 bands met 158 sites and 49 converged saddles, in 14,356 force calls, of which the last 3,814 gained little or nothing.", "barrier_eV": {"r²SCAN": 2.42, "r²SCAN+rVV10": 2.42, "PBEsol": 2.15, "HSE06": 2.37, "DD-PBE0": 2.39}, "r²SCAN": {"lowest_site": {"film's_bonds_changed": {"broken": {"Al–O": 6, "Al–N": 1}, "made": {"Al–O": 6}}, "neighbours_Å": "N 2.00, O 2.10, Al 2.49", "guest's_Bader_charge_e": 0.6, "cell's_moment_μB": 0, "highest_filled_level": {"over_the_film's_valence_edge_eV": 0.2, "share_on_the_guest": 0.33}, "lowest_empty_level": {"over_the_film's_valence_edge_eV": 3.49, "share_on_the_guest": 0.33}, "film's_strain_energy_eV": 2.36, "atoms_within_3.6_Å_of_the_guest_xyz": "N 0.65 -1.05 -1.58; O -2.04 -0.16 0.44; Al 1.13 -0.51 2.16; Al 0.35 0.33 -2.84; Al -0.54 -2.44 -1.45; O 0.93 2.78 0.07; Al -2.04 -0.09 2.24; N 2.72 0.36 1.39; O -0.47 -0.31 3.07; O 1.04 -2.28 1.90; N -0.05 2.07 -2.38; Al 2.08 2.08 1.17; O -1.22 -3.05 0.11; O 0.86 2.13 2.48; Al -3.11 -1.25 -0.53; O -2.14 -1.82 -2.01; Al 2.39 -1.91 -1.79"}, "highest_top": {"distance_from_the_lowest_site_Å": 10.0, "film's_bonds_changed_since_then": {"broken": {"Al–O": 9}, "made": {"Al–O": 13, "Al–N": 1}}, "neighbours_Å": "O 1.78, O 1.88, Al 2.48, Al 2.52", "guest's_Bader_charge_e": 0.57, "cell's_moment_μB": 0, "highest_filled_level": {"over_the_film's_valence_edge_eV": 0.32, "share_on_the_guest": 0.22}, "lowest_empty_level": {"over_the_film's_valence_edge_eV": 3.26, "share_on_the_guest": 0.35}, "film's_strain_energy_eV": 6.0, "atoms_within_3.6_Å_of_the_guest_xyz": "O -1.71 -0.49 0.06; O 1.26 -1.17 -0.75; Al 0.28 2.41 0.52; Al -0.38 1.56 -1.94; N 0.66 -1.53 2.02; O -1.36 1.86 1.46; Al 2.22 -1.50 0.90; O 1.95 2.11 0.24; Al -1.93 -2.11 0.74; Al -2.60 0.53 1.44; Al 1.95 -0.37 -2.30; O -0.96 -2.84 -0.95; O 0.52 0.49 -3.10; O -0.33 3.09 -1.04; Al 0.56 -2.79 -2.07; N -2.43 -1.13 2.35; Al -0.88 -1.31 3.22; O 3.50 -0.22 0.80"}, "hops": [{"top_eV": 0.78, "neighbours_at_the_top_Å": "O 1.98, O 2.21, Al 2.93, Al 2.96", "next_site_eV": 0.12, "neighbours_there_Å": "O 1.97, O 2.05, Al 2.72", "guest_moves_Å": 1.6, "film's_largest_move_Å": 1.6, "lesser_sites_passed": 2}, {"top_eV": 2.21, "neighbours_at_the_top_Å": "O 1.99, N 2.05, O 2.36, Al 2.49, Al 2.89", "next_site_eV": 1.53, "neighbours_there_Å": "O 1.86, O 1.93, N 2.25, Al 2.37", "guest_moves_Å": 3.3, "film's_largest_move_Å": 0.8, "lesser_sites_passed": 1}, {"top_eV": 2.34, "top_is": "the highest point of a pull or a band, as no saddle converged", "neighbours_at_the_top_Å": "O 2.01, O 2.25, O 2.33, Al 2.45, O 2.47, Al 2.89", "next_site_eV": 0.39, "neighbours_there_Å": "N 2.00, O 2.02, Al 2.50", "guest_moves_Å": 4.7, "film's_largest_move_Å": 1.4, "lesser_sites_passed": 4}, {"top_eV": 0.74, "neighbours_at_the_top_Å": "N 2.02, O 2.16, O 2.42, Al 2.56", "next_site_eV": 0.29, "neighbours_there_Å": "O 2.00, O 2.13, O 2.17, Al 2.59", "guest_moves_Å": 0.9, "film's_largest_move_Å": 1.3}, {"top_eV": 1.62, "top_is": "the highest point of a pull or a band, as no saddle converged", "neighbours_at_the_top_Å": "O 2.03, O 2.04, N 2.08, Al 2.37", "next_site_eV": 1.36, "neighbours_there_Å": "O 2.00, N 2.02, O 2.03, Al 2.36", "guest_moves_Å": 1.7, "film's_largest_move_Å": 1.1, "lesser_sites_passed": 2}, {"top_eV": 2.42, "neighbours_at_the_top_Å": "O 1.78, O 1.88, Al 2.48, Al 2.52", "next_site_eV": 1.96, "neighbours_there_Å": "O 1.75, O 1.95, Al 2.46, Al 2.58", "guest_moves_Å": 1.9, "film's_largest_move_Å": 1.5}], "film's_bonds_changed_at_the_end": {"broken": {"Al–O": 9}, "made": {"Al–O": 13, "Al–N": 1}}, "lasting_change_in_the_film_eV": 1.51}}}, "doubts": ["Some of these results are doubtful; see the notes after them."], "notes_on_the_results": {"doubts": ["In cell 2 the guest leaves the film damaged, so a lower way probably exists, which may be a collective one."]}, "run_times": ["further relaxations at one charge, in r²SCAN at the searches' cutoff, in our DFT code, 2 runs (113 atoms): 648 to 1,703 s each on 8 vCPUs (Intel Xeon).", "a stretch of the search for hops, in r²SCAN at the searches' cutoff, in our DFT code, 5 runs (113 atoms): 997 to 7,848 s each on 16 vCPUs (AMD EPYC, Intel Xeon).", "searches for saddles and their ends with a learned potential, and not DFT, 4 runs (113 atoms): 253 to 677 s each on one shared H100.", "saddles from proposed paths, in r²SCAN at the searches' cutoff, in our DFT code, 2 runs (113 atoms): 1,152 to 4,372 s each on 8 vCPUs (AMD EPYC, Intel Xeon).", "bands that could complete a lower chain, in r²SCAN at the searches' cutoff, in our DFT code, 2 runs (113 atoms): 22 to 47 s each on one H100.", "single points in r²SCAN, with the search for lower states, in our DFT code, 8 runs (112 to 113 atoms): 47 to 664 s each on 8 vCPUs (AMD EPYC, AMD EPYC 9755, Intel Xeon).", "single points in r²SCAN, then r²SCAN+rVV10, then PBEsol, with the search for lower states, in our DFT code, 5 runs (113 atoms): 50 to 145 s each on 8 vCPUs (AMD EPYC, AMD EPYC 9755, Intel Xeon).", "single points in HSE06, then DD-PBE0, with the search for lower states, in our DFT code, 5 runs (113 atoms): 14 to 19 s each on one H100.", "relaxations of the film with the guest taken out, in r²SCAN at the searches' cutoff, in our DFT code, 2 runs (112 atoms): 144 to 632 s each on 4 vCPUs (AMD EPYC 9755, Intel Xeon).", "a stretch of the search for hops, in r²SCAN at the searches' cutoff, in our DFT code (113 atoms): 355 s on one H100."]}